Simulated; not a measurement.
{"formula": "Mg3Al", "space_group": "Imm2", "property": "Bader charges", "method": {"name": "r²SCAN, with Bader's analysis of the density", "program": "our DFT code", "known_error": "In our tests on over 100 crystals, our DFT code's and VASP's mean charges of an element differed by 0.01 e in the median, and by about 0.3 e at most, in perchlorates, where our DFT code's match a calculation with all the electrons."}, "notes": ["A Bader charge is not an oxidation state: in a salt it's usually smaller, and in an alloy it also counts how the atoms share the space.", "Our own script averages the atoms' charges, and gives any maximum of the density on a bond between two like atoms of a non-metal or metalloid to those atoms.", "Electrons between the atoms, as in an electride, count as an atom's unless the density has a maximum there."], "caution": "Some of these results are doubtful; see the notes after them.", "values": {"mean_charges_e": {"Mg": null, "Al": -2.33}, "mean_basin_volumes_Å3": {"Mg": 9.7, "Al": 41.5}, "electrons_outside_the_atoms_per_formula_unit": null}, "structure": {"cell": {"a": 3.079, "b": 10.055, "c": 5.344}, "sites": [["Mg", "2a", 0, 0, 0], ["Mg", "4d", 0, 0.2429, 0.3417], ["Al", "2b", 0, 0.5, 0.0123]], "relaxed_in": "r²SCAN", "starting_structure": "a calculated one from the Alexandria database"}, "ground_state": {"method": "r²SCAN", "program": "our DFT code", "energy_above_hull_meV_per_atom": 45, "magnetic_order": "none"}, "notes_on_the_results": {"notes": ["The density has maxima away from the nuclei, whose 1.29 electrons per formula unit belong to no atom.", "Some are so faint that a small change of the density could remove them. Mg has +1.21 e with them and about +0.78 without, so its charge is not settled.", "The basins leave out 15% of the cell, where the density is under 0.001 electrons per bohr³ or belongs to no atom.", "The remaining notes are on the crystal's structure and ground state.", "Another structure of this formula, one from the Materials Project in space group P6_3/mmc, lies 26 meV per atom below the crystal."]}, "run_times": {"this_property": ["Our DFT code, r²SCAN single point with Bader charges (4 atoms, 3,000 k-points): 60 s on 4 vCPUs (Intel Xeon)."]}}